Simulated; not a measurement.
{"formula": "Hf2Pd4In3", "space_group": "P-3m1", "property": "relaxed structure and formation energy", "method": {"name": "r²SCAN", "program": "dft", "known_error": "On alloys and other crystals with few anions or none in our tests, it missed measured formation enthalpies by 0.05 eV per atom and volumes by 1.5% on average. Its competing phases and elements may have used any of our builds. Put on one zero, their energies agreed within 0.13 meV per atom in nine of ten, but about one magnetic run in fifty ended in another state."}, "notes": ["A learned potential took the relaxation's first steps, and DFT finished it. No distortion of lower symmetry was looked for, except any that an order of spins or orbitals brings, so the crystal may be unstable against one.", "The values with spin–orbit coupling rest on a further run, with no atom moved. All the others leave it out.", "The hull is built from a list of measured and predicted phases of these elements, in the same method. Most of those were relaxed by a learned potential and then loosely by DFT, which in a few left the potential's cell as it was.", "In our tests the cohesive energies of 22 transition metals missed by 0.4 eV per atom on average, and a compound carries its elements' errors in proportion.", "The states at the Fermi level are averaged over about 0.1 eV.", "A label such as Pd1 counts that element's sites, in the structure's order.", "The formation energy is relative to hcp Hf, fcc Pd (ferromagnetic in r²SCAN, unlike the real metal; the moments lower that metal by about 10 meV per Pd atom) and tetragonal In.", "Our list of phases has no other structure of this formula, so none was compared."], "structure": {"cell": {"a": 4.661, "c": 8.683}, "sites": [["Hf", "2d", "1/3", "2/3", 0.2132], ["Pd", "2c", 0, 0, 0.3339], ["Pd", "2d", "1/3", "2/3", 0.8968], ["In", "1a", 0, 0, 0], ["In", "2d", "1/3", "2/3", 0.5789]], "relaxed_in": "r²SCAN", "before_relaxation": {"source": "a calculated one from the Alexandria database", "space_group": "P-3m1", "cell": {"a": 4.694, "c": 8.742}, "sites": [["Hf", "2d", "1/3", "2/3", 0.2127], ["Pd", "2c", 0, 0, 0.3327], ["Pd", "2d", "1/3", "2/3", 0.8961], ["In", "1a", 0, 0, 0], ["In", "2d", "1/3", "2/3", 0.578]]}}, "values": {"formation_energy_eV_per_atom": -0.58, "energy_above_hull_meV_per_atom": 93, "cohesive_energy_eV_per_atom": 4.62, "band_gap_eV": 0.0, "states_at_fermi_level_per_eV_per_atom": 0.49, "unenhanced_sommerfeld_coefficient_mJ_per_K2_per_mol_of_atoms": 1.16, "density_g_per_cm3": 11.46, "volume_Å3_per_atom": 18.15, "magnetic_order": "none", "formation_energy_with_spin_orbit_eV_per_atom": -0.579, "band_gap_with_spin_orbit_eV": 0.0, "states_at_fermi_level_with_spin_orbit_per_eV_per_atom": 0.5, "dimensions_of_bonding": 3, "is_polar": false, "nearest_neighbours_Å": {"Hf–Pd": 2.75, "Pd–In": 2.76}, "neighbours": {"Hf": "7 Pd (1 at 2.75, 3 at 2.86 and 3 at 2.89 Å) and 7 In (1 at 3.18, 3 at 3.24 and 3 at 3.27 Å)", "Pd1": "4 In (3 at 2.80 and 1 at 2.90 Å), 1 Pd at 2.88 Å and 3 Hf at 2.89 Å", "Pd2": "4 Hf (1 at 2.75 and 3 at 2.86 Å), 4 In (1 at 2.76 and 3 at 2.84 Å) and 3 Pd at 3.23 Å", "In1": "8 Pd (6 at 2.84 and 2 at 2.90 Å) and 6 Hf at 3.27 Å", "In2": "4 Pd (1 at 2.76 and 3 at 2.80 Å), 3 In at 3.02 Å and 4 Hf (1 at 3.18 and 3 at 3.24 Å)"}, "lowest_mixture_of_other_formulas": [{"formula": "Pd2HfIn", "space_group": "Fm-3m", "share_of_atoms": 0.593, "formation_energy_eV_per_atom": -0.733, "structure_is_from": "the Materials Project"}, {"formula": "HfPdIn", "space_group": "P-62c", "share_of_atoms": 0.222, "formation_energy_eV_per_atom": -0.609, "structure_is_by_analogy": true}, {"formula": "Pd2In3", "space_group": "P-3m1", "share_of_atoms": 0.185, "formation_energy_eV_per_atom": -0.556, "structure_is_from": "the Materials Project"}], "energy_above_that_mixture_meV_per_atom": 93}, "notes_on_the_results": {"notes": ["No lower state came from starting with parallel or opposed spins."]}, "run_times": {"relaxation_and_ground_state": ["The learned potential PET-MAD, first guess at the structure, which DFT may not use (9 atoms): 11 s on 4 vCPUs (Intel Xeon).", "r²SCAN single point, 8 runs (9 atoms): from 15 s (243 k-points, light settings) to 35 s (243 k-points, spin-polarised, light settings) on 4 vCPUs (Intel Xeon), summing to 3.2 min.", "r²SCAN single point, 4 runs (18 atoms, 128 k-points, spin-polarised, light settings): 7 to 34 s each on 16 vCPUs, summing to 85 s.", "r²SCAN relaxation, 2 runs (9 atoms): 6 s (288 k-points, 7 steps) and 24 s (648 k-points, 5 steps) on 16 vCPUs.", "r²SCAN single point with band energies (9 atoms, 375 k-points, bands at 161 k-points): 15 s on 16 vCPUs (Intel Xeon).", "r²SCAN single point with density of states (9 atoms, 196 k-points, 1,568-point k-mesh for the density of states): 6 s on 16 vCPUs (AMD EPYC).", "r²SCAN+SOC single point with density of states (9 atoms, 196 k-points, 1,568-point k-mesh for the density of states): 32 s on 16 vCPUs (Intel Xeon).", "Together these used 58 vCPU-minutes."]}}